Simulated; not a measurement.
{"formula": "Sr2PtH6", "space_group": "Cmce", "property": "refractive index and optical absorption", "method": {"name": "r²SCAN by independent particles, moved to HSE06's gap, without excitons, local fields, phonons or spin–orbit coupling", "program": "dft", "known_error": "In our tests on 54 crystals with direct gaps over 1.2 eV, it missed the refractive index measured below the gap by 3% on average, while Abbe numbers were about a quarter too high, and absorption near the edge was often only half the measured."}, "notes": ["If p, d or f levels of Pt form a band edge, spin–orbit coupling mixes them, which can shrink the spread between polarisations.", "The onsets share the error of HSE06's gap. In our tests on nine compounds of Pd, Pt or Ir without moments, none an oxide, fluoride or chloride, HSE06 missed the measured gap by 0.3 eV on average, either way.", "Coordinates of k are in the reciprocal axes of the conventional cell.", "The remaining notes are on the crystal's structure and ground state.", "The gap in r²SCAN is typically 20 to 30% too narrow, by our tests."], "structure": {"cell": {"a": 13.767, "b": 5.621, "c": 5.621}, "sites": [["Sr", "8d", 0.3544, 0, 0], ["Pt", "4a", 0, 0, 0], ["H", "8d", 0.1199, 0, 0], ["H", "8e", 0.25, 0.2494, 0.25], ["H", "8f", 0, 0.2119, 0.7878]], "relaxed_in": "r²SCAN", "starting_structure": "a calculated one from the Materials Project"}, "values": {"refractive_index_at_long_wavelengths": 2.73, "electronic_permittivity": 7.46, "refractive_index_at_589_nm": 4.7, "refractive_index_at_589_nm_by_polarisation": {"along a": 2.26, "along b": 5.53, "along c": 5.53}, "birefringence_at_long_wavelengths": 0.817, "birefringence_at_589_nm": 3.275, "abbe_number": null, "onset_of_direct_absorption_at_1_per_μm_eV": 2.11, "onset_above_band_gap_eV": 0.06, "onset_of_direct_absorption_at_10_per_μm_eV": 2.15, "direct_absorption_at_589_nm_per_μm": 0, "efficiency_of_an_ideal_solar_cell_0.5_μm_thick_by_direct_absorption_percent": 19.7}, "ground_state": {"method": "r²SCAN", "program": "dft", "energy_above_hull_meV_per_atom": 0, "magnetic_order": "none"}, "notes_on_the_results": {"notes": ["Every transition is moved up by 0.55 eV, which makes the least direct gap 2.11 eV, as in HSE06. The band gap in HSE06 is 2.05 eV, and without phonons nothing is absorbed between the two.", "The transition across r²SCAN's least direct gap, at a point near k = (0, 0.46, 0), is allowed: its Kane energy 2|p|²/m is 2.71 eV, as a mean over polarisations (0.00 along a, 8.1 along b and 0.00 along c).", "Some polarisation reaches 1 per μm at 2.11 eV, and at 3.88 eV all of them do, a spread of 1.77 eV. By axis, it is first reached at 3.88 eV along a, 2.11 eV along b and 2.11 eV along c.", "Up to 9 eV, the mean ε₂, smoothed by 0.1 eV, has peaks of 25 at 2.4 eV, 2.8 at 4.5 eV and 5.7 at 7.2 eV.", "The mean index doesn't rise from 656 nm to 486, where it is 3.62 and 2.18, so it has no Abbe number.", "Sunlight (AM1.5G) offers 13.4 mA/cm² above the band gap of 2.05 eV, of which a film 500 nm thick on a mirror, with no reflection at its front, absorbs 12.2 by direct transitions. With only the radiative loss of a perfect absorber with that gap, a film's efficiency would be 19.7%."]}, "run_times": {"this_property": ["HSE06 single point with band energies, 2 runs (18 atoms, 48 k-points): 7 s (bands at 1 k-point) and 11 s (bands at 4 k-points) on 16 vCPUs (Intel Xeon 6975P-C).", "r²SCAN single point with independent-particle optics (18 atoms, 72 k-points, 124 bands, k·p interpolation between the k-points): 2.3 min on 4 vCPUs (Intel Xeon).", "r²SCAN single point with independent-particle optics (18 atoms, 72 k-points, 1 k-point for the optics, 55 empty bands): 32 s on 4 vCPUs (Intel Xeon).", "Together these used 16 vCPU-minutes."]}}